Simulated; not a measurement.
{"material": "PtSeTe on ZrSSe", "family": "stacked monolayers of transition-metal dichalcogenides", "design": {"first": "ZrSSe", "second": "PtSeTe"}, "what": "The band offsets of one monolayer on another. The barrier for an electron is the second sheet's conduction edge less the first's, and for a hole the first's valence edge less the second's. Where a sheet's two faces are of different elements, the one named last faces the other sheet. A polar sheet's free structure may be given either way up. No sheet's stability was tested. Structures are Cartesian, in Å.", "method": "Each free sheet is relaxed in r²SCAN+rVV10 within its structure type, after a rough relaxation in PBEsol. Its band edges against the vacuum are HSE06's, with r²SCAN's shift by spin–orbit coupling. A slightly strained common cell, relaxed in r²SCAN+rVV10, adds the dipole that joining makes. It stands for a twisted or incommensurate stack, on which the spacing and binding depend. The sheets' mixing of states and screening of each other are left out, as are excitons, and an alloy is one ordered cell. All is in VASP, without spin polarisation.", "check_against_measurements": {"summary": "Five measured barriers for electrons, all between dichalcogenides of Mo, W or Pt, were missed by 0.07 eV on average, and the difference between two that share a sheet by 0.13 eV, against 0.29 for predicting no change. Three are differences of excitons' energies that neglect their binding, so are probably too small (Baranowski 2017, Catanzaro 2023, Zhao 2024), one is converted from a valence offset (Li 2021, with Goryca 2019's gaps), and the only one from tunnelling spectra was missed by 0.26 eV (Zhang 2025). No polar sheet, no sheet of Zr, Hf or Pd, and no gap or binding energy was checked.", "properties": {"barrier for electrons": {"bar": "missed, with only five measured junctions and four independent changes, where it asks for six of each (their error in a change was 0.13 eV, against 0.29 for predicting none)", "least_change_taken_as_resolved": "0.3 eV"}}, "failed": {"barrier for holes": "an error in a change of 1.12 eV, against a bar of 0.35 and 1.07 for predicting no change, mostly through three doubtful measurements among nine"}}, "caution": "Some of these results are doubtful; see the notes after them.", "first": {"name": "ZrSSe", "formula": "ZrSeS", "structure_type": "octahedra, like CdI₂", "edges_against_the_facing_vacuum_eV": {"r2SCAN": {"valence": -6.253, "conduction": -5.174}, "HSE06": {"valence": -6.505, "conduction": -5.016}, "HSE06_with_spin_orbit_shift": {"valence": -6.389, "conduction": -5.012}}, "edges_in_this_cell's_zone": ["Γ", "M"], "gap_eV": 1.376, "least_direct_gap_eV": 1.981, "vacuum_rise_from_far_to_facing_side_eV": 0.084, "before_relaxing": {"symbols": ["S", "Zr", "Se"], "cell": [[3.6751, 0.0, 0.0], [-1.83755, 3.18273, 0.0], [0.0, 0.0, 17.151943]], "positions": [[-0.0, 2.12182, 7.0], [0.0, 0.0, 8.450097], [1.83755, 1.06091, 10.151943]]}, "relaxed": {"symbols": ["S", "Zr", "Se"], "cell": [[3.73564, 0.0, 0.0], [-1.86782, 3.235159, 0.0], [0.0, 0.0, 17.006284]], "positions": [[-0.0, 2.156773, 7.0], [-0.0, 0.0, 8.38677], [1.86782, 1.078386, 10.006284]]}}, "second": {"name": "PtSeTe", "formula": "PtTeSe", "structure_type": "octahedra, like CdI₂", "edges_against_the_facing_vacuum_eV": {"r2SCAN": {"valence": -4.976, "conduction": -3.849}, "HSE06": {"valence": -5.115, "conduction": -3.682}, "HSE06_with_spin_orbit_shift": {"valence": -4.844, "conduction": -3.713}}, "edges_in_this_cell's_zone": ["Γ", "0.82 Å⁻¹ from Γ"], "gap_eV": 1.131, "least_direct_gap_eV": 1.656, "vacuum_rise_from_far_to_facing_side_eV": -0.883, "before_relaxing": {"symbols": ["Se", "Pt", "Te"], "cell": [[3.6608, 0.0, 0.0], [-1.8304, 3.170346, 0.0], [0.0, 0.0, 17.188142]], "positions": [[-0.0, 2.113564, 7.0], [0.0, 0.0, 8.444454], [1.8304, 1.056782, 10.188142]]}, "relaxed": {"symbols": ["Se", "Pt", "Te"], "cell": [[3.832608, 0.0, 0.0], [-1.916304, 3.319136, 0.0], [0.0, 0.0, 16.727501]], "positions": [[-0.0, 2.212757, 7.0], [-0.0, 0.0, 8.309944], [1.916304, 1.106379, 9.727501]]}}, "alignment": "type II or III, which this method doesn't settle. In the free sheets the conduction edge of ZrSSe is 0.17 eV below the valence edge of PtSeTe, and with the dipole it is 0.17 eV above", "barriers_from_first_into_second_eV": {"electron": 0.964, "hole": -1.209}, "stack": {"principal_strains": [[0.0131, 0.0131], [-0.0126, -0.0126]], "spacing_A": 3.594, "rigid_binding_meV_per_A2": 14.68, "rise_of_second_sheet_by_the_dipole_eV": -0.336, "before_relaxing": {"symbols": ["S", "Zr", "Se", "S", "Zr", "Se", "S", "Zr", "Se", "S", "Zr", "Se", "S", "Zr", "Se", "S", "Zr", "Se", "S", "Zr", "Se", "Se", "Pt", "Te", "Se", "Pt", "Te", "Se", "Pt", "Te", "Se", "Pt", "Te", "Se", "Pt", "Te", "Se", "Pt", "Te", "Se", "Pt", "Te"], "cell": [[10.012673, 0.0, 0.0], [-5.006336, 8.671229, 0.0], [0.0, 0.0, 23.162785]], "positions": [[4.291145, 0.825831, 7.0], [6.436718, 1.238747, 8.38677], [5.006337, 2.89041, 10.006284], [3.575954, 4.542072, 7.0], [5.721527, 4.954988, 8.38677], [4.291146, 6.606651, 10.006284], [0.715191, 2.064578, 7.0], [2.860764, 2.477494, 8.38677], [1.430382, 4.129157, 10.006284], [2.860763, 8.258313, 7.0], [0.0, 0.0, 8.38677], [8.582291, 1.651663, 10.006284], [-0.0, 5.780819, 7.0], [2.145573, 6.193735, 8.38677], [0.715191, 7.845398, 10.006284], [7.151909, 3.303325, 7.0], [-0.715191, 3.716241, 8.38677], [-2.145572, 5.367904, 10.006284], [-3.575955, 7.019566, 7.0], [-1.430382, 7.432482, 8.38677], [2.145573, 0.412916, 10.006284], [2.455572, 5.537904, 16.162785], [1.740382, 7.602482, 14.852841], [0.31, 5.950819, 13.435284], [5.316336, 3.06041, 16.162785], [4.601145, 5.124988, 14.852841], [3.170764, 3.473325, 13.435284], [8.1771, 0.582916, 16.162785], [7.461909, 2.647494, 14.852841], [6.031527, 0.995831, 13.435284], [-1.120382, 4.299157, 16.162785], [-1.835573, 6.363735, 14.852841], [6.746718, 4.712072, 13.435284], [1.740382, 1.821663, 16.162785], [1.025191, 3.886241, 14.852841], [-0.405191, 2.234578, 13.435284], [-0.405191, 8.015398, 16.162785], [3.885954, 1.408747, 14.852841], [-2.550764, 8.428313, 13.435284], [6.031527, 6.776651, 16.162785], [0.31, 0.17, 14.852841], [3.885954, 7.189566, 13.435284]]}, "relaxed": {"symbols": ["S", "Zr", "Se", "S", "Zr", "Se", "S", "Zr", "Se", "S", "Zr", "Se", "S", "Zr", "Se", "S", "Zr", "Se", "S", "Zr", "Se", "Se", "Pt", "Te", "Se", "Pt", "Te", "Se", "Pt", "Te", "Se", "Pt", "Te", "Se", "Pt", "Te", "Se", "Pt", "Te", "Se", "Pt", "Te"], "cell": [[10.012673, 0.0, 0.0], [-5.006336, 8.671229, 0.0], [0.0, 0.0, 23.344903]], "positions": [[4.292269, 0.825603, 7.001179], [6.43702, 1.237637, 8.360332], [5.007363, 2.890687, 9.972998], [3.574473, 4.540775, 7.000414], [5.722442, 4.955943, 8.36299], [4.294136, 6.601655, 9.95708], [0.714892, 2.067285, 7.0], [2.859631, 2.478708, 8.362578], [1.42795, 4.129118, 9.974536], [2.858561, 8.258651, 7.000407], [-9.9e-05, 5e-06, 8.364657], [8.577426, 1.649101, 9.965666], [0.001161, 5.780888, 7.000846], [2.145317, 6.193481, 8.364813], [0.71584, 7.8441, 9.972841], [7.152486, 3.303356, 7.001056], [-0.714547, 3.715661, 8.364137], [-2.140431, 5.371195, 9.96809], [-3.574678, 7.017847, 7.000378], [-1.430933, 7.432561, 8.364588], [2.143094, 0.418566, 9.957227], [2.45508, 5.539276, 16.344416], [1.737033, 7.603298, 15.010338], [0.309281, 5.94849, 13.554485], [5.317145, 3.060484, 16.341327], [4.599917, 5.124588, 15.010323], [3.16867, 3.474838, 13.556235], [8.176824, 0.582018, 16.343008], [7.462315, 2.646362, 15.009775], [6.032626, 0.996341, 13.555634], [-1.119335, 4.297494, 16.344903], [-1.834712, 6.360494, 15.010918], [6.743832, 4.709909, 13.560536], [1.741533, 1.822772, 16.343715], [1.026484, 3.887599, 15.01114], [-0.399018, 2.239175, 13.561494], [-0.40758, 8.015252, 16.3426], [3.886621, 1.409642, 15.008336], [-2.547987, 8.422225, 13.568353], [6.031599, 6.776155, 16.343833], [0.311379, 0.171398, 15.011847], [3.881643, 7.193948, 13.568947]]}}, "notes_on_the_results": {"warnings": ["Whatever its alignment is said to be, the junction has next to no gap, by HSE06's or r²SCAN's edges or at the k-points of the strained stack. Electrons can then cross between the sheets, which the stack's coarse k-mesh counts badly, so the dipole, the barriers and the type of alignment are unreliable."]}, "run_times": ["r²SCAN+rVV10 relaxation of a free sheet in VASP, on 9×9 k-points (3 atoms): 398 s on 16 vCPUs (AMD EPYC).", "r²SCAN and HSE06 bands of a free sheet in VASP, on 12×12 k-points, 2 runs (3 atoms): 87 to 125 s each on 16 vCPUs (Intel Xeon).", "r²SCAN bands of a free sheet with spin–orbit coupling in VASP, on 24×24 k-points, 2 runs (3 atoms): 272 to 518 s each on 16 vCPUs (AMD EPYC).", "r²SCAN+rVV10 relaxation of a free sheet in VASP, on 8×8 k-points (3 atoms): 278 s on 16 vCPUs (AMD EPYC).", "r²SCAN+rVV10 search for the stack's spacing in VASP, on 2×2 k-points (42 atoms): 1,725 s on 16 vCPUs (AMD EPYC).", "r²SCAN+rVV10 relaxation of the stack in VASP, on 2×2 k-points (42 atoms): 1,288 s on 16 vCPUs (AMD EPYC).", "r²SCAN+rVV10 energy and dipole of the stack in VASP, on 2×2 k-points (42 atoms): 590 s on 16 vCPUs (AMD EPYC).", "r²SCAN+rVV10 energy and dipole of the stack's lower sheet in VASP, on 2×2 k-points (21 atoms): 371 s on 16 vCPUs (Intel Xeon).", "r²SCAN+rVV10 energy and dipole of the stack's upper sheet in VASP, on 2×2 k-points (21 atoms): 239 s on 16 vCPUs (AMD EPYC)."]}